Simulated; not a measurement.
{"formula": "Fe3AlC", "space_group": "R-3m", "property": "vacancy", "of": {"defect": "Al vacancy", "charge": 0}, "method": {"name": "r²SCAN supercell, relaxed in a fixed cell", "program": "dft", "known_error": "In 25 pure metals the vacancy's energy was 0.3 eV from the measured one on average and up to 1.1 eV off; no alloy or metallic compound was checked, and of magnetic compounds only two oxides, whose O vacancies were 0.3 and 0.9 eV too high."}, "notes": ["It is in an antiferromagnetic supercell of 60 atoms that repeats every 9.3 Å.", "In the compound the chemical potential of Al is at most its element's, and wherever it is lower, the vacancy costs less by as much.", "The remaining notes are on the crystal's structure and ground state.", "r²SCAN puts the magnetic metals Cr, Fe and Co too low in energy beside many of their compounds, so one that has been made can seem unstable, most of all where that element is among its competing phases.", "r²SCAN can give a metal moments that are too large, or that the real one lacks, and can choose the wrong order."], "structure": {"cell": {"a": 5.303, "c": 6.837}, "sites": [["Fe", "9d", 0.5, 0, 0.5], ["Al", "3b", 0, 0, 0.5], ["C", "3a", 0, 0, 0]], "relaxed_in": "r²SCAN", "starting_structure": "a calculated one from the Materials Project"}, "values": {"formation_energy_with_its_atom_put_in_its_element_eV": 2.74, "the_same_with_no_atom_moved_eV": 2.84, "element_as": "fcc Al (space group Fm-3m)", "change_of_net_moment_muB": 0.6}, "ground_state": {"method": "r²SCAN", "program": "dft", "energy_above_hull_meV_per_atom": 118, "magnetic_order": "antiferromagnetic"}, "notes_on_the_results": {"notes": ["Relaxing moves the nearest atoms: 12 Fe by 0.03 Å outwards on average.", "A learned potential (PET-OMat) gave DFT its first guess. It also pushed the atoms around this vacancy to look for other minima, and the lowest that it reached in that way led DFT to a higher form. Also relaxed: the same site from a pushed guess, 0.06 eV higher (its largest move is Fe's 2.56 Å and its shortest new contact is Fe–Fe at 2.68 Å).", "The remaining notes are on the crystal's structure and ground state.", "The crystal's relaxation began in space group Pm-3m with 5 atoms in the primitive cell, and didn't keep that symmetry."]}, "run_times": {"this_property": ["The learned potential PET-OMat, relaxations of a supercell with a vacancy (59 atoms, 1 defect position): 80 s on 16 vCPUs (AMD EPYC).", "r²SCAN relaxation in a fixed cell, 3 runs (3×3×3 k-mesh, spin-polarised): from 80 s (60 atoms, 4 steps) to 2.2 min (59 atoms, 5 steps) on 16 vCPUs (AMD EPYC), summing to 5.0 min.", "r²SCAN single point, 4 runs (spin-polarised): from 46 s (59 atoms, 3×3×3 k-mesh) to 6.2 min (59 atoms, 252 k-points) on 16 vCPUs (AMD EPYC), summing to 15 min.", "r²SCAN single point (10 atoms, 162 k-points, spin-polarised): 23 s on 4 vCPUs (AMD EPYC).", "Together these used 5.6 vCPU-hours.", "Its runs, timed or not, include those on the perfect crystal, but not any shared ones behind its element's energy."]}}